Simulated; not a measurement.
{"material": "amorphous Sb₂₉Ge₈Se₅₃Te₁₀", "nominal_atomic_percent": {"Ge": 8.0, "Sb": 29.0, "Se": 53.0, "Te": 10.0}, "how_its_cells_were_made": "A learned potential (a NEP) cooled 6 melts of about 100 atoms (starting temperature 1200 K) at 0.7 K/ps, under 0.3 GPa, and another, PET-MAD, annealed them. VASP, in r²SCAN+rVV10 without spin, then relaxed each glass's atoms and volume at 0 K. The melts were cooled under a load, which was chosen to bring six trial glasses near their measured densities. So fast a quench leaves more disorder than a real glass has, and the composition may really crystallise or unmix.", "cell": "Number 3 of 6. One cell's values scatter about the glass's.", "atoms_in_the_cell": {"Ge": 8, "Sb": 28, "Se": 52, "Te": 10}, "structure": {"method": "A learned potential's quench, last relaxed in r²SCAN+rVV10 by our DFT code.", "cubic_cell_side_angstrom": 14.598, "positions_angstrom": {"Ge": [[11.17, 10.5, 9.51], [3.04, 8.53, 1.5], [0.23, 2.92, 5.89], [1.74, 1.31, 3.68], [4.54, 4.16, 12.3], [9.23, 0.59, 2.14], [14.22, 7.89, 0.34], [14.51, 8.63, 4.0]], "Sb": [[12.93, 2.61, 9.86], [1.58, 13.46, 12.41], [8.09, 7.88, 6.39], [5.89, 13.63, 11.1], [12.26, 4.99, 1.9], [2.3, 2.61, 14.22], [1.0, 12.54, 1.56], [7.68, 10.37, 3.36], [8.66, 14.54, 5.6], [4.59, 9.69, 5.86], [7.24, 3.88, 4.95], [0.72, 6.76, 8.21], [4.64, 11.96, 14.12], [6.78, 6.51, 9.89], [14.02, 9.97, 11.59], [10.86, 3.62, 13.41], [6.35, 6.95, 14.56], [7.64, 12.13, 6.94], [7.06, 1.95, 8.83], [10.21, 10.12, 0.1], [3.51, 8.81, 9.52], [10.12, 14.07, 10.08], [11.73, 7.65, 6.43], [4.31, 3.61, 2.82], [9.76, 13.8, 13.69], [12.35, 1.46, 3.8], [11.04, 6.88, 10.34], [6.9, 10.12, 12.8]], "Se": [[4.04, 1.05, 3.42], [7.35, 5.57, 7.48], [0.35, 1.46, 12.87], [9.48, 8.88, 9.09], [11.01, 12.41, 8.12], [8.27, 11.94, 0.19], [12.55, 2.76, 0.64], [4.09, 6.46, 1.19], [12.46, 2.98, 5.94], [3.16, 11.08, 12.25], [7.59, 0.98, 11.38], [4.25, 1.8, 12.68], [11.78, 13.75, 4.93], [13.16, 9.23, 9.23], [13.03, 8.89, 2.16], [9.42, 8.79, 2.18], [14.24, 12.51, 13.92], [7.7, 13.8, 3.26], [13.79, 6.64, 5.11], [1.29, 7.5, 10.65], [10.43, 5.75, 0.22], [4.76, 4.62, 5.17], [6.35, 4.47, 13.81], [3.25, 7.16, 7.54], [5.69, 14.31, 8.59], [6.85, 3.45, 2.38], [6.54, 1.52, 5.98], [0.31, 0.42, 1.98], [12.7, 8.18, 13.17], [4.63, 10.3, 1.6], [12.04, 0.71, 11.43], [1.05, 3.62, 3.72], [11.62, 11.34, 11.7], [14.58, 5.63, 0.79], [2.4, 4.9, 12.96], [9.0, 8.63, 12.91], [7.44, 11.54, 10.67], [4.94, 4.63, 10.02], [2.18, 10.41, 7.87], [5.61, 12.05, 5.3], [6.39, 8.16, 4.3], [9.29, 10.7, 5.36], [9.91, 2.41, 3.54], [1.55, 9.15, 14.39], [5.93, 9.45, 8.01], [2.15, 7.91, 3.63], [11.2, 14.06, 1.26], [9.94, 6.59, 4.93], [0.98, 0.66, 5.83], [11.9, 5.71, 8.15], [5.37, 7.88, 12.35], [3.07, 13.79, 0.48]], "Te": [[1.52, 3.96, 7.86], [1.08, 2.23, 10.45], [2.26, 12.82, 8.63], [9.84, 1.57, 8.24], [8.94, 5.02, 10.97], [8.1, 1.3, 14.54], [12.91, 4.75, 11.72], [14.54, 12.86, 10.11], [14.25, 10.86, 5.3], [12.61, 11.95, 3.27]]}}, "density": {"method": "The volume that VASP's r²SCAN+rVV10 gave after the learned potential's quench.", "known_error": "It was about 4% under the measured density in 32 chalcogenide glasses and films.", "g_per_cm3": 5.0}, "thermal_conductivity": {"method": "Calculated by the harmonic theory of Allen and Feldman, in r²SCAN+rVV10 without spin, by our plane-wave PAW DFT code. That relaxed the cell's atoms again at its volume, to 0.003 eV/Å, and found its force constants by perturbation theory, at 300 eV and Γ. They were interpolated to 4×4×4 wavevectors, with the long-ranged forces of the Born charges. A mode's diffusivity sums its couplings to the others by the heat flux, and we gave that sum's delta function a Gaussian's standard deviation of 0.34 meV, which is four spacings of the lower half of the modes. The modes have Bose–Einstein statistics, and the structure is frozen at every temperature. Anharmonicity, the long free paths of sound waves, any electrons' heat and a film's interfaces are left out.", "known_error": "It usually reads low, and it failed its check on changes. For about 35 chalcogenide glasses and films at room temperature, it gave a median of about 0.75 of the measured value, and 0.6 to 1.15 for eight in ten. Most bulk selenides read about 0.7, as did Ge₂Sb₂Te₅, the best-measured film, while one laboratory's films and two Te-rich glasses mostly read high. It followed the changes among bulk Ge–Ga–Se glasses, but among like tellurides it did worse than assuming none. Other temperatures are unchecked, and many such glasses soften or crystallise below 600 K.", "at_300_k_w_per_m_k": 0.146, "along_x_y_and_z_at_300_k_w_per_m_k": [0.135, 0.139, 0.165], "by_temperature_w_per_m_k": {"100 K": 0.133, "150 K": 0.141, "200 K": 0.144, "250 K": 0.146, "300 K": 0.146, "400 K": 0.147, "500 K": 0.148, "600 K": 0.148}}, "dielectric_response": {"method": "Perturbation theory in r²SCAN+rVV10 by our DFT code, on one shifted k-point, with the ions' part from the harmonic modes at Γ. One soft mode can dominate that part in a cell.", "known_error": "These weren't checked against measurements, and defect levels in a quenched cell's gap can inflate them. In 99 chalcogenide cells the electronic constant was a median 6% above that of a method in VASP, and the static one 9%.", "electronic_dielectric_constant": 9.73, "static_dielectric_constant": 19.1, "mean_born_charges_e": {"Ge": 2.64, "Sb": 2.91, "Se": -1.87, "Te": -0.57}}, "run_times": ["r²SCAN+rVV10 relaxation, perturbation theory with a field and Allen–Feldman sums in our DFT code (98 atoms): 1,146 s on 16 vCPUs (AMD EPYC)."]}